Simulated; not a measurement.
{"formula": "Y2ZrN3", "space_group": "I4/mmm", "property": "optical response and colour of a metal", "method": {"name": "r²SCAN", "program": "dft", "known_error": "In our tests on 21 metals, its reflectance near 633 nm missed the measured one by 4 percentage points in the median, but by 19 to 28 in copper, TiN and AuAl₂, and in an earlier test by 38 in VN."}, "notes": ["The spectrum is that of independent particles, without local fields or spin–orbit coupling. The free electrons' damping isn't calculated, but taken as 0.1 eV. The transitions between bands are smeared by 0.1 eV, and their lifetimes, which would smooth peaks and dips, are left out.", "A reflectance is a flat surface's at normal incidence, and the colour is that of its mirror reflection in daylight. They and ε are means over polarisations. The film is free-standing and has that mean ε, and the sunlight is AM1.5G. The sphere is far smaller than the wavelength, and a value for a range is a mean over photon energy. The dip is the lowest clear local minimum from 390 to 750 nm, and its place is only rough.", "The lowest plasmon is taken as the first energy at which ε₁ rises through zero with an ε₂ under 2, or under 5 if that zero is sharp. The strongest peak of energy loss can lie far higher."], "caution": "The crystal's structure or ground state is in some doubt; see the notes after the results.", "structure": {"cell": {"a": 3.384, "c": 14.302}, "sites": [["Y", "4e", 0, 0, 0.3352], ["Zr", "2a", 0, 0, 0], ["N", "2b", 0, 0, 0.5], ["N", "4e", 0, 0, 0.1592]], "relaxed_in": "r²SCAN", "starting_structure": "a calculated one from the Alexandria database"}, "values": {"unscreened_plasma_energy_of_free_electrons_eV": 5.25, "least_unscreened_plasma_energy_over_polarisations_eV": 5.1, "polarisation_of_plasmon_and_onset": "none, as they are those of the mean ε", "lowest_plasmon_eV": 1.93, "interband_onset_eV": 1.29, "width_of_clear_window_above_plasmon_eV": 0.57, "reflectance_percent": {"450 nm": 19, "550 nm": 7, "633 nm": 10, "650 nm": 27}, "permittivity_at_633_nm": {"ε1": 0.29, "ε2": 0.68}, "dip_in_reflectance": {"wavelength_nm": 600, "reflectance_percent": 2}, "interband_ε2": {"0.5 eV": 0.16, "0.75 eV": 0.13, "1 eV": 0.31, "1.25 eV": 0.93, "1.5 eV": 1.0, "2 eV": 0.29, "3 eV": 2.8, "5 eV": 4.9}, "colour_CIELAB": {"L*": 34, "a*": 9, "b*": -27, "C*": 28}, "sunlight_absorbed_by_an_opaque_piece_percent": 47, "daylight_through_a_10_nm_film_percent": 91, "width_of_hyperbolic_range_eV": 0.0, "absorption_of_a_small_sphere_in_water_um2_per_um3": {"400 to 700 nm": 8.3, "700 to 1350 nm": 35}, "mean_interband_ε2_from_800_to_2500_nm": 0.49}, "ground_state": {"method": "r²SCAN", "program": "dft", "energy_above_hull_meV_per_atom": 33, "magnetic_order": "none"}, "notes_on_the_results": {"notes": ["The free electrons' plasma energy is 5.25 eV (5.3 across c and 5.1 along c). With the transitions between bands, the lowest plasmon lies at 1.93 eV, where the mean ε₁ rises through zero and ε₂, with the free electrons' part, is 0.72. By axis, the lowest plasmons are: 1.93 eV across c and 1.92 eV along c.", "Up to 8 eV, the mean ε₂ of the transitions between bands has local peaks of 0.97 at 1.4 eV and 6.4 at 6.4 eV. It first reaches 1 at 1.29 eV. It stays under 1 from the plasmon up to 2.50 eV, which is a clear window of 0.57 eV.", "Between 0.5 and 5 eV, a small sphere of it in water absorbs with its most prominent peak at 1.62 eV, where its cross-section for each volume is 143 μm² per μm³ and ε is −3.5 + 0.94i for the polarisation that absorbs most. The sphere's plasmon needs ε₁ near −3.5 and a small ε₂.", "The remaining notes are on the crystal's structure and ground state.", "Another structure of this formula, one from OQMD in space group P-3m1, lies 27 meV per atom below the crystal."]}, "run_times": {"this_property": ["r²SCAN single point with independent-particle optics (6 atoms, 800 k-points, 42 empty bands): 13 min on 4 vCPUs (AMD EPYC)."]}}